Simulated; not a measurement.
{"formula": "KLiCu2Se2", "space_group": "P-3m1", "property": "orbital make-up of the electronic states", "method": {"name": "r²SCAN, with Löwdin's projections of the states", "program": "our DFT code", "known_error": "In our tests on 61 crystals, our DFT code and VASP agreed within 0.05 eV on a centre and 1 point on a share nine times in ten, but another choice of orbitals often changes a share by 10 to 60% of itself, and typically moves a centre by 0.1 eV, or by 0.3 for an early metal's d and 0.7 for a metal's p."}, "notes": ["Our DFT code projects the states on free atoms' orbitals, made orthogonal by Löwdin's method, and our own script averages over energy, so counts and shares are approximate.", "A shell's centre is the mean energy of the middle 80% of its filled states, over all its element's atoms, and its marks are the means around their 10% and 90% points. Its count includes its share of the bonds, so a formally empty shell has one too.", "Energies are from the valence-band top, and states are counted down to −12 eV, or −17 for K 3p and Se 4p. A shell may have gaps between its marks, so its centre is a mean and needn't be a level. Weight in a distant band can pull a mark far out, and the centre too.", "The shares of the highest filled and the lowest empty state are means over any states that are degenerate with them. Those within 0.3 eV can differ, since a flatter band nearby can outweigh that state.", "These states are calculated without spin–orbit coupling, which would split Se 4p.", "The remaining notes are on the crystal's structure and ground state.", "r²SCAN puts Cu's and Ag's filled d levels too high, so such a compound's gap is typically 0.6 to 1.1 eV too narrow, and can close."], "caution": "Some of these results are doubtful; see the notes after them.", "values": {"filled_shells": {"K 3p": {"electrons_per_atom": 6.0, "centre_eV": -14.94, "lower_mark_eV": -15.1, "upper_mark_eV": -14.6}, "Cu 3d": {"electrons_per_atom": 9.8, "centre_eV": -2.46, "lower_mark_eV": -4.0, "upper_mark_eV": -1.4}, "Se 4p": {"electrons_per_atom": 5.1, "centre_eV": -3.83, "lower_mark_eV": -5.7, "upper_mark_eV": -1.2}}, "shares_within_0.3_eV_of_the_valence_band_top_percent": {"Se 4p": 51, "Cu 3d": 44, "the rest": 5}, "shares_within_0.3_eV_of_the_conduction_band_bottom_percent": {"Se 4p": 8, "Cu 3d": 5, "the rest": 87}, "shares_of_the_highest_filled_state_percent": {"Se 4p": 54, "Cu 3d": 43, "the rest": 3}, "shares_of_the_lowest_empty_state_percent": {"Cu 3d": 4, "the rest": 95}}, "structure": {"cell": {"a": 4.124, "c": 8.067}, "sites": [["K", "1a", 0, 0, 0], ["Li", "1b", 0, 0, 0.5], ["Cu", "2d", "1/3", "2/3", 0.327], ["Se", "2d", "1/3", "2/3", 0.7093]], "relaxed_in": "r²SCAN", "starting_structure": "a calculated one from the Alexandria database"}, "ground_state": {"method": "r²SCAN", "program": "our DFT code", "energy_above_hull_meV_per_atom": 73, "magnetic_order": "none"}, "notes_on_the_results": {"notes": ["The highest energy at which K 3p holds most of the states is −14.82 eV, and the next band begins 0.30 eV above that.", "The rest of the states lies in shells that aren't named, such as most elements' outer s, or in no orbital, as between the atoms. At the conduction-band bottom it is so large that the named shells are a poor description. Most metals' empty p shells aren't projected on, so their neighbours' counts and shares take in part of that weight."]}, "run_times": {"this_property": ["Our DFT code, r²SCAN single point with density of states (6 atoms, 256 k-points, 1,792-point k-mesh for the density of states): 11 s on 4 vCPUs (AMD EPYC)."]}}